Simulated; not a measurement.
{"formula": "Na3WO4Cl", "space_group": "P4/nmm", "property": "relaxed structure and ground state", "method": {"name": "r²SCAN", "program": "VASP 6.6.1", "in_general": "The crystal is relaxed with density functional theory in VASP, a plane-wave PAW code, using r²SCAN, a meta-GGA functional, with spin. DFT starts from a learned potential's guess (PET-MAD or PET-OMat) where that lies near the starting structure, and from the starting structure too where the guess goes far. A few collinear magnetic orders are tried wherever a moment survives, and the relaxation keeps the starting symmetry unless such an order lowers it. All this is at 0 K, for perfectly ordered crystals, without zero-point energy, spin–orbit coupling, a Hubbard U or long-range dispersion forces. VASP gives the energies, forces and stresses, and our own optimiser moves the atoms and the cell, with the stress corrected for the finite cutoff."}, "values": {"volume_Å3_per_atom": 16.34, "density_g_per_cm3": 3.98, "formation_energy_eV_per_atom": -2.291, "cohesive_energy_eV_per_atom": 4.93, "band_gap_eV": 5.29, "least_direct_gap_eV": 5.33, "magnetic_order": "none"}, "structure": {"origin_choice": 2, "cell": {"a": 7.453, "c": 5.296}, "sites": [["Na", "2c", 0.25, 0.25, 0.3515], ["Na", "4d", 0, 0, 0], ["W", "2b", 0.75, 0.25, 0.5], ["O", "8i", 0.25, 0.5588, 0.2972], ["Cl", "2c", 0.25, 0.25, 0.8373]], "relaxed_in": "r²SCAN", "starting_structure": "a measured one from the Crystallography Open Database", "before_relaxation": {"space_group": "P4/nmm", "origin_choice": 2, "cell": {"a": 7.518, "c": 5.36}, "sites": [["Na", "2c", 0.25, 0.25, 0.3603], ["Na", "4d", 0, 0, 0], ["W", "2b", 0.75, 0.25, 0.5], ["O", "8i", 0.25, 0.5611, 0.3019], ["Cl", "2c", 0.25, 0.25, 0.8435]]}}, "measured": ["Measured at an unlisted temperature: a = 7.518 Å and c = 5.360 Å (Han et al., Journal of Solid State Chemistry, 2016; COD 1561544). The relaxed volume is 2.9% smaller. In the measured cell, the relaxed fractional coordinates put every atom within 0.05 Å of its measured place."], "notes_on_the_results": {"notes": ["Relaxed Na₃WO₄Cl: space group P4/nmm, 18 atoms in the primitive cell, 16.34 Å³ per atom, 3.98 g/cm³", "Neighbours: Na1 has 4 O at 2.32 Å and 2 Cl at 2.57 and 2.72 Å [NaO₄Cl₂ octahedron, angles 83 to 97°]. Na2 has 4 O at 2.48 Å and 2 Cl at 2.77 Å [NaO₄Cl₂ octahedron, angles 79 to 101°]. W has 4 O at 1.78 Å [WO₄ tetrahedron]. O has 1 W at 1.78 Å and 3 Na (1 at 2.32 and 2 at 2.48 Å). Cl has 6 Na (1 at 2.57, 1 at 2.72 and 4 at 2.77 Å). The shortest Na–Na distance is 3.23 Å and Na–W 3.74 Å.", "Formation energy: −2.291 eV per atom, from bcc Na (space group Im-3m), bcc W (space group Im-3m), O₂ molecules and Cl₂ molecules.", "Magnetism: no moments survive from a start with parallel spins.", "Band gap (r²SCAN): 5.29 eV, indirect, from Z to Γ. The least direct gap is 5.33 eV, at Γ."]}, "run_times": {"this_calculation": ["VASP, r²SCAN single point, 2 runs (18 atoms): 4.5 min (16 k-points, spin-polarised, light settings) and 5.8 min (72 k-points) on 4 vCPUs (AMD EPYC).", "The learned potential PET-OMat, finite-difference Hessian to precondition DFT's relaxation (18 atoms): 10 s on 4 vCPUs (AMD EPYC).", "VASP, r²SCAN relaxation (18 atoms, 16 k-points, 3 steps): 4.1 min on 16 vCPUs (AMD EPYC).", "VASP, r²SCAN single point with band energies (18 atoms, 45 k-points, bands at 56 k-points): 4.7 min on 16 vCPUs (AMD EPYC).", "Together these used 3.0 vCPU-hours."]}}